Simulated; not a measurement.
{"formula": "BaIrPdGa2", "space_group": "P4/nmm", "property": "plasma frequency and Fermi velocity", "method": {"name": "r²SCAN", "program": "The DFT code and BoltzTraP2 26.3.1", "known_error": "In our tests on 28 metals, its plasma frequencies missed the measured ones by 13% in the median and were mostly too high, most of all in the magnets Fe and FeSn, at 1.7 and 2.6 times the measured."}, "notes": ["BoltzTraP2 interpolated the bands from 105 irreducible k-points. The sums over the Fermi surface are at 300 K, without spin–orbit coupling. The plasma frequency is Drude's, unscreened. All electrons are taken to have one mean free path λ, which isn't calculated. Correlations that make electrons heavier are left out."], "structure": {"origin_choice": 2, "cell": {"a": 4.511, "c": 10.118}, "sites": [["Ba", "2c", 0.25, 0.25, 0.246], ["Ir", "2c", 0.25, 0.25, 0.6212], ["Pd", "2a", 0.75, 0.25, 0], ["Ga", "2b", 0.75, 0.25, 0.5], ["Ga", "2c", 0.25, 0.25, 0.8757]], "relaxed_in": "r²SCAN", "starting_structure": "a calculated one from the Open Quantum Materials Database"}, "values": {"plasma_frequency_eV": 4.01, "rms_fermi_velocity_1e5_m_per_s": 4.84, "resistivity_times_mean_free_path_1e-16_ohm_m2": 15.5, "lowest_plasma_frequency_eV": 2.95, "highest_plasma_frequency_eV": 4.45, "resistivity_times_mean_free_path_along_best_axis_1e-16_ohm_m2": 12.8, "resistivity_times_mean_free_path_along_worst_axis_1e-16_ohm_m2": 26.7}, "ground_state": {"method": "r²SCAN", "program": "dft", "energy_above_hull_meV_per_atom": 75, "magnetic_order": "none"}, "notes_on_the_results": {"notes": ["The plasma frequency is 4.45 eV in the ab plane and 2.95 along c, with a root mean square of 4.01. On their own k-mesh, these sums have 0.54 states per eV and atom at the Fermi level.", "The resistivity times λ is 12.8 × 10⁻¹⁶ Ω m² in the ab plane and 26.7 along c, with a harmonic mean of 15.5."]}, "run_times": {"this_property": ["r²SCAN single point with band energies (10 atoms, 216 k-points, bands at 50 k-points): 27 s on 4 vCPUs (Intel Xeon).", "r²SCAN single point with band energies, 2 runs (10 atoms, 216 k-points): 19 s (bands at 105 k-points) and 28 s (bands at 320 k-points) on 16 vCPUs (Intel Xeon).", "BoltzTraP2, band interpolation and Boltzmann transport, 2 runs (10 atoms, 8 bands): 3 s (50 irreducible k-points) and 3 s (105 irreducible k-points) on 4 vCPUs (AMD EPYC).", "Together these used 15 vCPU-minutes."]}}